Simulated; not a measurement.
{"formula": "CsRbIn2Br8", "space_group": "I-4", "property": "orbital make-up of the electronic states", "method": {"name": "r²SCAN+rVV10, with Löwdin's projections of the states", "program": "our DFT code", "known_error": "In our tests on 61 crystals, our DFT code and VASP agreed within 0.05 eV on a centre and 1 point on a share nine times in ten, but another choice of orbitals often changes a share by 10 to 60% of itself, and typically moves a centre by 0.1 eV, or by 0.3 for an early metal's d and 0.7 for a metal's p."}, "notes": ["Our DFT code projects the states on free atoms' orbitals, made orthogonal by Löwdin's method, and our own script averages over energy, so counts and shares are approximate.", "A shell's centre is the mean energy of the middle 80% of its filled states, over all its element's atoms, and its marks are the means around their 10% and 90% points. Its count includes its share of the bonds, so a formally empty shell has one too.", "Energies are from the valence-band top, and states are counted down to −17 eV. A shell may have gaps between its marks, so its centre is a mean and needn't be a level. Weight in a distant band can pull a mark far out, and the centre too.", "The shares of the highest filled and the lowest empty state are means over any states that are degenerate with them. Those within 0.3 eV can differ, since a flatter band nearby can outweigh that state.", "The rest of the states lies in shells that aren't named, such as most elements' outer s, or in no orbital, as between the atoms. Most metals' empty p shells aren't projected on, so their neighbours' counts and shares take in part of that weight.", "The empty d shell of Cs isn't projected on, so the other atoms' shares take in part of that weight.", "These states are calculated without spin–orbit coupling, which would split Br 4p, Cs 5p, In 5p and Rb 4p.", "The remaining notes are on the crystal's structure and ground state.", "The gap of a halide in r²SCAN+rVV10 is typically 25 to 35% too narrow, by our tests."], "values": {"filled_shells": {"Cs 5p": {"electrons_per_atom": 6.0, "centre_eV": -6.21, "lower_mark_eV": -6.2, "upper_mark_eV": -5.9}, "Rb 4p": {"electrons_per_atom": 6.0, "centre_eV": -8.97, "lower_mark_eV": -9.0, "upper_mark_eV": -8.9}, "In 5s": {"electrons_per_atom": 0.9, "centre_eV": -5.52, "lower_mark_eV": -13.7, "upper_mark_eV": -4.3}, "In 5p": {"electrons_per_atom": 1.4, "centre_eV": null, "lower_mark_eV": null, "upper_mark_eV": -1.8}, "Br 4p": {"electrons_per_atom": 5.5, "centre_eV": -1.01, "lower_mark_eV": -2.7, "upper_mark_eV": -0.2}}, "shares_within_0.3_eV_of_the_valence_band_top_percent": {"Br 4p": 99, "the rest": 1}, "shares_within_0.3_eV_of_the_conduction_band_bottom_percent": {"In 5s": 41, "Br 4p": 32, "the rest": 27}, "shares_of_the_highest_filled_state_percent": {"Br 4p": 99, "the rest": 1}, "shares_of_the_lowest_empty_state_percent": {"In 5s": 38, "Br 4p": 28, "the rest": 33}}, "structure": {"cell": {"a": 7.43, "c": 16.651}, "sites": [["Cs", "2a", 0, 0, 0], ["Rb", "2c", 0, 0.5, 0.25], ["In", "2b", 0, 0, 0.5], ["In", "2d", 0, 0.5, 0.75], ["Br", "8g", 0.1468, 0.2379, 0.4136], ["Br", "8g", 0.1583, 0.7366, 0.8328]], "relaxed_in": "r²SCAN+rVV10", "starting_structure": "a calculated one from the Alexandria database"}, "ground_state": {"method": "r²SCAN+rVV10", "program": "our DFT code", "energy_above_hull_meV_per_atom": 37, "magnetic_order": "none"}, "notes_on_the_results": {"notes": ["Part of In 5p lies far down, among the s bands, which pull its lower mark down to −13.8 eV, and can pull its centre too, which comes out at −5.28 eV, so neither is given as a value.", "The highest energy at which Cs 5p holds most of the states is −6.13 eV, and the next band begins 1.60 eV above that. The highest energy at which Rb 4p holds most of the states is −8.93 eV, and the next band begins 2.65 eV above that."]}, "run_times": {"this_property": ["Our DFT code, r²SCAN+rVV10 single point with density of states (12 atoms, 4×4×4 k-mesh, 8×8×8 k-mesh for the density of states): 47 s on 16 vCPUs (Intel Xeon)."]}}